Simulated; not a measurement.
{"formula": "Fe2InO4", "space_group": "C2/m", "property": "vacancy", "of": {"defect": "In vacancy", "charge": 0}, "method": {"name": "r²SCAN+U (U = 2.5 eV on Fe) supercell, relaxed in a fixed cell", "program": "dft", "known_error": ""}, "notes": ["The remaining notes are on the crystal's structure and ground state.", "r²SCAN+U can choose the wrong magnetic order, or give one to a crystal that really has none.", "With a U, an order of the d orbitals can distort a crystal far more than it really does."], "caution": "Some of these results are doubtful; see the notes after them.", "values": {"formation_energy_with_its_atom_put_in_its_element_eV": null, "element_as": null, "change_of_net_moment_muB": null}, "structure": {"cell": {"a": 5.824, "b": 3.383, "c": 8.745, "beta": 101.99}, "sites": [["Fe", "4i", 0.2153, 0, 0.6455], ["In", "2a", 0, 0, 0], ["O", "4i", 0.1306, 0, 0.3872], ["O", "4i", 0.2961, 0, 0.8783]], "relaxed_in": "r²SCAN+U (U = 2.5 eV on Fe)", "starting_structure": "a calculated one from the Materials Project"}, "ground_state": {"method": "r²SCAN+U", "program": "dft", "energy_above_hull_meV_per_atom": 49, "magnetic_order": "antiferromagnetic"}, "notes_on_the_results": {"notes": ["Those differ slightly, which adds to the error of any difference between the runs, and can by itself fail a check.", "Its energy isn't settled. Its run on the final, finer k-points didn't finish, which leaves only its energy on the relaxation's. The crystal itself has a lower form, into which the defect lets it relax. With the atom put back, the supercell of 84 atoms relaxes to 23 meV per atom under the crystal, or 1.91 eV in all. There O has moved furthest, by 0.18 Å, and to within 0.1 Å the space group is C2/m. It seems to shift the Fermi level of so small a supercell, which can make its energy far too high. In a supercell of 84 atoms that repeats every 10.1 Å, the calculation gave 3.00 eV for the vacancy, against tetragonal In (space group I4/mmm). The vacancy is set against the supercell relaxed without it, which lies 1.91 eV under the undistorted crystal. The cell's net moment changed by 1.00 μB. A lone vacancy's energy in this crystal may be very different, so nothing here counts as a value. A learned potential (PET-OMat) finds the crystal itself ready to distort, as DFT does, so DFT started from the undistorted crystal. Other minima weren't looked for, and one may be lower.", "The remaining notes are on the crystal's structure and ground state.", "The crystal's relaxation began in space group R-3m with 7 atoms in the primitive cell, and didn't keep that symmetry.", "The lowest calculated mixture of competing phases rests on the fitted energy of Fe, with which that metal's compounds are usually off by 0.1 eV for each of its atoms, and seldom by over 0.3. Alloys and other metal-rich compounds of Fe are left out in r²SCAN+U, and one of them might lower the mixture.", "The crystal comes out as a metal with its U, which suits insulators: a U favours moments, and an order of charges or orbitals that would open a gap can be missed."]}, "run_times": {"this_property": ["The learned potential PET-OMat, relaxations of a supercell with a vacancy (83 atoms, 1 defect position): 32 s on 16 vCPUs (AMD EPYC).", "r²SCAN+U relaxation in a fixed cell, with its SCF unconverged (83 atoms, 16 k-points, spin-polarised): 10 min on 16 vCPUs (AMD EPYC).", "r²SCAN+U relaxation in a fixed cell (83 atoms, 16 k-points, spin-polarised, 13 steps): 2.9 h on 32 vCPUs (AMD EPYC).", "r²SCAN+U single point, 2 runs (14 atoms, spin-polarised): 19 s (96 k-points) and 2.1 min (864 k-points) on 16 vCPUs (AMD EPYC).", "r²SCAN+U single point, with its SCF unconverged, 2 runs (83 atoms, 144 k-points, spin-polarised): 48 to 66 min each on 32 vCPUs (Intel Xeon).", "r²SCAN+U single point, with its SCF unconverged (84 atoms, 16 k-points, spin-polarised): 11 min on 16 vCPUs (AMD EPYC).", "r²SCAN+U single point, out of memory (83 atoms, 144 k-points, spin-polarised): 13 s on 32 vCPUs (AMD EPYC).", "r²SCAN+U relaxation in a fixed cell (84 atoms, 16 k-points, spin-polarised, 10 steps): 6.7 min on 16 vCPUs (AMD EPYC).", "r²SCAN+U single point (84 atoms, 16 k-points, spin-polarised): 20 min on 32 vCPUs (AMD EPYC).", "Together these used 174 vCPU-hours.", "Its runs, timed or not, include those on the perfect crystal, but not any shared ones behind its element's energy."]}}